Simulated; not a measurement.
{"formula": "YAgBi2", "space_group": "P4/nmm", "property": "Bader charges", "method": {"name": "r²SCAN+rVV10, with Bader's analysis of the density", "program": "our DFT code", "known_error": "In our tests on over 100 crystals, our DFT code's and VASP's mean charges of an element differed by 0.01 e in the median, and by about 0.3 e at most, in perchlorates, where our DFT code's match a calculation with all the electrons."}, "notes": ["Sites are numbered by element in the order of the structure's list, and are given only where an element's atoms differ by 0.05 e or more.", "A Bader charge is not an oxidation state: in a salt it's usually smaller, and in an alloy it also counts how the atoms share the space.", "Our own script averages the atoms' charges, and gives any maximum of the density on a bond between two like atoms of a non-metal or metalloid to those atoms.", "Electrons between the atoms, as in an electride, count as an atom's unless the density has a maximum there.", "The values leave out spin–orbit coupling."], "values": {"mean_charges_e": {"Y": 1.64, "Ag": -0.27, "Bi": -0.69}, "charges_of_unlike_sites_e": {"Bi1": -0.57, "Bi2": -0.8}, "mean_basin_volumes_Å3": {"Y": 17.4, "Ag": 21.5, "Bi": 32.4}}, "structure": {"origin_choice": 2, "cell": {"a": 4.46, "c": 10.436}, "sites": [["Y", "2c", 0.25, 0.25, 0.2556], ["Ag", "2a", 0.75, 0.25, 0], ["Bi", "2b", 0.75, 0.25, 0.5], ["Bi", "2c", 0.25, 0.25, 0.8135]], "relaxed_in": "r²SCAN+rVV10", "starting_structure": "a calculated one, made by putting other elements into a structure from the Materials Project or the Crystallography Open Database and relaxing it with the learned potential PET-OMat"}, "ground_state": {"method": "r²SCAN+rVV10", "program": "our DFT code", "energy_above_hull_meV_per_atom": 36, "magnetic_order": "none"}, "notes_on_the_results": {"notes": ["The remaining notes are on the crystal's structure and ground state.", "Spin–orbit coupling takes the ground state's density of states at the Fermi level from 0.36 to 0.28 per eV per atom."]}, "run_times": {"this_property": ["Our DFT code, r²SCAN+rVV10 single point with Bader charges (8 atoms, 432 k-points): 31 s on 4 vCPUs (AMD EPYC)."]}}